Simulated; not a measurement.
{"series": "CH3OH* → CH3O* + H* on Mo(110)", "what_changes": "the layer that covers the face", "about": "These values are gathered from the members' own records, and the series may have further members that aren't given here. A pair of members is compared in the methods that have both. The methods disagree on it if two put it in opposite orders, each by more than any stated margin, and it's otherwise too close to tell if one is within that margin. Signs are counted likewise. A percentage is null where the mean size is within the margin. Agreement between methods doesn't show that they're right.", "quantities": [{"quantity": "the top above the free molecule, in eV", "methods_and_checks": ["Plane-wave PAW DFT. rev-vdW-DF2 made the structures and vibrations, from starts that learned potentials proposed, and r²SCAN+rVV10, optB88-vdW and RPBE are single points on those structures. optB88-vdW is close kin to rev-vdW-DF2, so their agreement shows little. RPBE has no dispersion, so it binds large fragments too weakly, to the slab and to each other. A star marks what is adsorbed. Energies are electronic, with no zero-point energy unless they say so. PET-MAD ran with D3 dispersion. A covered cell keeps its whole layer, and no barrier to getting through that is counted. Against 15 barriers of small molecules on Ru, Rh, Ir and NiAl, derived from measurements (three are those of functionals that match molecular beams, one of them RPBE), the mean absolute error was 0.41 eV (46% of the mean size) in rev-vdW-DF2, 0.50 (55%) in r²SCAN+rVV10, 0.35 (39%) in optB88-vdW and 0.16 (18%) in RPBE. On average rev-vdW-DF2 put the 7 from the gas 0.56 eV (77%) too low, the 5 splittings on the surface 0.29 eV (31%) too low and the 3 recombinations 0.28 eV (22%) too high. In rev-vdW-DF2, 29 differences between them of over 0.2 eV (0.87 on average) were 58% off, and 86% had the right sign. So rev-vdW-DF2 missed our pass mark (0.2 eV and 25%, with differences under 50% off and 85% right in sign). RPBE met it. Trends between faces are barely tested. No measured case had a halogen, a precursor or a large ligand, or was on Mo or a silicide. That check is of clean faces. Among spectators only two values were checked, water's binding among O on Ru and CO's barrier to burning among O on Rh (with 0.44 of a layer, against the measured 0.5), and the mean absolute error was 0.18 eV (20% of the mean size) in rev-vdW-DF2, 0.33 (37%) in r²SCAN+rVV10, 0.18 (21%) in optB88-vdW and 0.27 (30%) in RPBE. These are too few for a pass."], "members": [{"member": "none", "rev-vdW-DF2": -0.6, "r²SCAN+rVV10": -0.72, "optB88-vdW": -0.59, "RPBE": 0.13}, {"member": "PhMe*, 2 in the cell, or 1.1 a nm² (PhMe is toluene, C7H8)", "note": "Its own record lists doubts.", "rev-vdW-DF2": -0.51, "r²SCAN+rVV10": -0.61, "optB88-vdW": -0.51, "RPBE": 0.25}, {"member": "C6H6*, 3 in the cell, or 1.7 a nm² (C6H6 is benzene, C6H6)", "note": "Its own record lists doubts.", "rev-vdW-DF2": -0.46, "r²SCAN+rVV10": -0.55, "optB88-vdW": -0.47, "RPBE": 0.44}, {"member": "PhEt*, 3 in the cell, or 1.7 a nm² (PhEt is ethylbenzene, C8H10)", "note": "Its own record lists doubts.", "rev-vdW-DF2": -0.47, "r²SCAN+rVV10": -0.56, "optB88-vdW": -0.49, "RPBE": 0.48}, {"member": "CH2CHCHCH2*, 2 in the cell, or 1.8 a nm²", "note": "Its own record lists doubts. ", "rev-vdW-DF2": -0.64, "r²SCAN+rVV10": -0.79, "optB88-vdW": -0.61, "RPBE": 0.22}, {"member": "(Cp)*, 4 in the cell, or 2.3 a nm² (Cp is cyclopentadienyl, C5H5)", "note": "Its own record lists doubts.", "rev-vdW-DF2": -0.34, "r²SCAN+rVV10": -0.43, "optB88-vdW": -0.34, "RPBE": 0.56}, {"member": "(EtCp)*, 4 in the cell, or 2.3 a nm² (EtCp is ethylcyclopentadienyl, C7H9)", "rev-vdW-DF2": -0.1, "r²SCAN+rVV10": -0.2, "optB88-vdW": -0.13, "RPBE": 0.91}, {"member": "acac*, 4 in the cell, or 2.3 a nm² (acac is acetylacetonate, C5H7O2)", "note": "Its own record lists doubts. ", "rev-vdW-DF2": -0.3, "r²SCAN+rVV10": -0.5, "optB88-vdW": -0.19, "RPBE": 0.62}, {"member": "CH2CHCH2*, 3 in the cell, or 2.7 a nm²", "note": "Its own record lists doubts.", "rev-vdW-DF2": -0.38, "r²SCAN+rVV10": -0.46, "optB88-vdW": -0.4, "RPBE": 0.42}, {"member": "(CH3)3CN*, 5 in the cell, or 2.9 a nm²", "note": "Its own record lists doubts.", "rev-vdW-DF2": -0.26, "r²SCAN+rVV10": -0.33, "optB88-vdW": -0.31, "RPBE": 0.76}, {"member": "PF3*, 4 in the cell, or 3.6 a nm²", "note": "Its own record lists doubts.", "rev-vdW-DF2": -0.76, "r²SCAN+rVV10": -0.8, "optB88-vdW": -0.8, "RPBE": -0.01}, {"member": "N(CH3)2*, 5 in the cell, or 4.5 a nm²", "note": "Its own record lists doubts. ", "rev-vdW-DF2": -0.05, "r²SCAN+rVV10": -0.16, "optB88-vdW": -0.11, "RPBE": 1.05}, {"member": "Cl*, 6 in the cell, or 5.3 a nm²", "note": "Its own record lists doubts. ", "rev-vdW-DF2": -0.19, "r²SCAN+rVV10": -0.3, "optB88-vdW": -0.2, "RPBE": 0.72}, {"member": "Br*, 7 in the cell, or 6.2 a nm²", "note": "Its own record lists doubts.", "rev-vdW-DF2": -0.38, "r²SCAN+rVV10": -0.47, "optB88-vdW": -0.41, "RPBE": 0.48}, {"member": "I*, 7 in the cell, or 6.2 a nm²", "note": "Its own record lists doubts.", "rev-vdW-DF2": -0.15, "r²SCAN+rVV10": -0.22, "optB88-vdW": -0.16, "RPBE": 0.86}, {"member": "CO*, 8 in the cell, or 7.1 a nm²", "note": "Its own record lists doubts.", "rev-vdW-DF2": -0.61, "r²SCAN+rVV10": -0.72, "optB88-vdW": -0.74, "RPBE": 0.17}, {"member": "F*, 8 in the cell, or 7.1 a nm²", "note": "Its own record lists doubts. ", "rev-vdW-DF2": -0.34, "r²SCAN+rVV10": -0.49, "optB88-vdW": -0.34, "RPBE": 0.52}, {"member": "O*, 9 in the cell, or 8.0 a nm²", "note": "Its own record lists doubts.", "rev-vdW-DF2": -0.29, "r²SCAN+rVV10": -0.4, "optB88-vdW": -0.29, "RPBE": 0.56}, {"member": "Cl*, 10 in the cell, or 8.9 a nm²", "note": "Its own record lists doubts.", "rev-vdW-DF2": 0.54, "r²SCAN+rVV10": 0.43, "optB88-vdW": 0.56, "RPBE": 1.69}, {"member": "F*, 12 in the cell, or 10.7 a nm²", "note": "Its own record lists doubts. ", "r²SCAN+rVV10": -0.63, "RPBE": 0.91}, {"member": "O*, 12 in the cell, or 10.7 a nm²", "note": "Its own record lists doubts. ", "rev-vdW-DF2": -0.38, "r²SCAN+rVV10": -0.46, "optB88-vdW": -0.38, "RPBE": 0.55}, {"member": "CO*, 14 in the cell, or 12.5 a nm²", "note": "Its own record lists doubts.", "rev-vdW-DF2": 0.05, "r²SCAN+rVV10": -0.37, "optB88-vdW": 0.22, "RPBE": 1.73}]}]}